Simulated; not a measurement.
{"formula": "ZnMnN", "space_group": "R3m", "property": "magnetic ground state among collinear orders", "method": {"name": "r²SCAN", "program": "dft", "known_error": "On metals of V to Ni other than oxides and halides in our tests, it told rightly whether a magnet has a net moment or is an antiferromagnet in 82 of 96, made strong magnets' net moments 14% too large on average, and gave moments to 13 of 22 that have no magnetic order. Its competing phases and elements may have used any of our builds. Put on one zero, their energies agreed within 0.13 meV per atom in nine of ten, but about one magnetic run in fifty ended in another state."}, "notes": ["The moments are spins alone, and a site's is that within a sphere whose radius is about 0.4 of its atom's shortest bond.", "Plain r²SCAN's moments in the antiferromagnetic metals that we tested were about right where the measured ones are large, but 1 to 2 μB too high where those are about 2 μB or less. Plain r²SCAN also gives moments, small or large, to many metals that have no magnetic order."], "caution": "Some of these results are doubtful; see the notes after them.", "structure": {"cell": {"a": 2.879, "c": 14.817}, "sites": [["Zn", "3a", 0, 0, 0], ["Mn", "3a", 0, 0, 0.475], ["N", "3a", 0, 0, 0.8687]], "relaxed_in": "r²SCAN", "starting_structure": "a calculated one from the Alexandria database"}, "values": {"magnetic_order": "antiferromagnetic", "kind_of_order_is_decided_in_this_method": true, "net_moment_μB_per_formula_unit": 0.0, "site_moments_μB": {"Mn": [2.48, -2.48], "N": [0.06, -0.06]}, "list_of_orders": [{"order": "spins opposed in 2/3 of the Mn–Mn pairs at 2.84 Å, 2/3 at 4.92 Å and half at 5.18 Å", "energy_meV_per_magnetic_atom": -64}, {"order": "the ground state's order (spins opposed in 2/3 of the Mn–Mn pairs at 2.84 Å, 2/3 at 4.92 Å and 1/3 at 5.18 Å)", "energy_meV_per_magnetic_atom": -63}, {"order": "spins opposed in 2/3 of the Mn–Mn pairs at 2.84 Å, 2/3 at 4.92 Å and 2/3 at 5.18 Å", "energy_meV_per_magnetic_atom": -62}, {"order": "spins opposed in 2/3 of the Mn–Mn pairs at 2.84 Å, 1/3 at 4.92 Å and 1/3 at 5.18 Å", "energy_meV_per_magnetic_atom": -36}, {"order": "parallel spins (2.0 μB on Mn)", "energy_meV_per_magnetic_atom": 0}]}, "ground_state": {"method": "r²SCAN", "program": "dft", "energy_above_hull_meV_per_atom": 132}, "notes_on_the_results": {"notes": ["By their coarse meshes of k-points, the list's energies can be several meV off.", "Spins are opposed in 2/3 of the Mn–Mn pairs at 2.88 Å. The spins form alternating (101) layers, 2.5 Å apart.", "This is the lowest state found from 14 collinear starts. The list's distances and energies, per Mn, are from rougher runs with fewer k-points, on the structure relaxed from parallel spins. With the two compared states relaxed and with the full k-points, this state lies 90 meV per Mn below parallel spins. The order that is lowest in the list ends 0.4 meV per Mn above this one. The list leaves out further states, from −32 up.", "In its magnetic order, a distortion strains the crystal by up to 1.3% and shifts atoms by up to 0.02 Å, which is averaged out in the structure that is given. Before that averaging, Mn has 3 N (2 at 1.88 and 1 at 1.91 Å)."]}}